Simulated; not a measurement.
{"formula": "Ca3SnBr8", "space_group": "R-3m", "property": "effective masses", "method": {"name": "r²SCAN+rVV10 without spin–orbit coupling or phonons, as the bare bands' conductivity masses, averaged over each edge's carriers at 300 K", "program": "The DFT code and BoltzTraP2 26.3.1", "known_error": "In our tests against HSE06 with spin–orbit coupling, r²SCAN's mean masses were 8% off for the electrons of 12 semiconductors and 13% off for the holes of nine, which were mostly too light."}, "notes": ["A carrier's mass is the harmonic mean over directions.", "The distance to the next band is the least at one k-point, among the states within 0.1 eV of the edge.", "Spin–orbit coupling on its heavy atoms can change the masses markedly.", "Coordinates of k are in the reciprocal axes of the conventional cell.", "The remaining notes are on the crystal's structure and ground state.", "The gap of a halide in r²SCAN+rVV10 is typically 25 to 35% too narrow, by our tests."], "values": {"electron_mass_mₑ": 0.85, "electron_masses_by_direction_mₑ": {"in the ab plane": 0.6, "along c": 5.4}, "electron_density_of_states_mass_mₑ": 1.2, "effective_density_of_conduction_states_at_300_K_per_cm3": 3.2e+19, "conduction_bottom_at": "zone-boundary point k = (0, 0, 1.5)", "distance_to_the_next_conduction_band_eV": 0.5, "hole_mass_mₑ": 1.6, "hole_masses_by_direction_mₑ": {"in the ab plane": 1.3, "along c": 3.0}, "hole_density_of_states_mass_mₑ": 6.4, "effective_density_of_valence_states_at_300_K_per_cm3": 4.1e+20, "valence_top_at": "zone-boundary point k = (0, 0.5, 1)", "distance_to_the_next_valence_band_eV": 1.24}, "structure": {"cell": {"a": 8.534, "c": 18.653}, "sites": [["Ca", "9d", 0.5, 0, 0.5], ["Sn", "3b", 0, 0, 0.5], ["Br", "6c", 0, 0, 0.2497], ["Br", "18h", 0.1624, 0.8376, 0.0825]], "relaxed_in": "r²SCAN+rVV10", "starting_structure": "a calculated one from the Alexandria database"}, "ground_state": {"method": "r²SCAN+rVV10", "program": "dft", "energy_above_hull_meV_per_atom": 11, "magnetic_order": "none"}, "run_times": {"this_property": ["r²SCAN+rVV10 single point with band energies, 2 runs (12 atoms, 3×3×3 k-mesh): 6 s (bands at 1 k-point) and 15 s (bands at 26 k-points) on 4 vCPUs (AMD EPYC).", "r²SCAN+rVV10 single point with band energies, 4 runs (12 atoms, 3×3×3 k-mesh): from 12 s (bands at 173 k-points) to 20 s (bands at 320 k-points) on 16 vCPUs (AMD EPYC), summing to 63 s.", "BoltzTraP2, band interpolation and Boltzmann transport (12 atoms, 3 bands, 415 irreducible k-points): 4 s on 4 vCPUs (AMD EPYC).", "Together these used 18 vCPU-minutes."]}}